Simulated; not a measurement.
{"formula": "Ba2PtSn3", "space_group": "Pmm2", "property": "relaxed structure and formation energy", "method": {"name": "r²SCAN", "program": "our DFT code", "known_error": "On alloys and other crystals with few anions or none in our tests, it missed measured formation enthalpies by 0.05 eV per atom and volumes by 1.5% on average. Its competing phases and elements may have used any of our builds. Put on one zero, their energies agreed within 0.13 meV per atom in nine of ten, but about one magnetic run in fifty ended in another state."}, "notes": ["A learned potential took the relaxation's first steps, and DFT finished it. No distortion of lower symmetry was looked for, except any that an order of spins or orbitals brings, so the crystal may be unstable against one.", "The values with spin–orbit coupling rest on a further run, with no atom moved. All the others leave it out. In our tests on six compounds, our DFT code and VASP differed by 0.01 eV per atom on average in the coupling's effect on the formation energy.", "The hull is built from a list of measured and predicted phases of these elements, in the same method. Most of those were relaxed by a learned potential and then loosely by DFT, which in a few left the potential's cell as it was.", "In our tests the cohesive energies of 22 transition metals missed by 0.4 eV per atom on average, and a compound carries its elements' errors in proportion.", "The states at the Fermi level are averaged over about 0.1 eV.", "A label such as Ba1 counts that element's sites, in the structure's order.", "The formation energy is relative to bcc Ba, fcc Pt and grey Sn.", "Our list of phases has no other structure of this formula, so none was compared.", "r²SCAN puts grey tin, the reference for Sn, about 0.1 eV per atom too far below white tin, the metal (against the real difference in Mehl et al., arXiv:2010.07168). So a metal's formation energy can be about 0.1 eV too high for each Sn atom, as our fit to measured intermetallics also finds, with a wide scatter. That changes its energy above the hull only where elemental Sn is a competing phase."], "structure": {"cell": {"a": 4.703, "b": 5.1, "c": 8.296}, "sites": [["Ba", "1a", 0, 0, 0], ["Ba", "1c", 0.5, 0, 0.4732], ["Pt", "1b", 0, 0.5, 0.3078], ["Sn", "1b", 0, 0.5, 0.6246], ["Sn", "1d", 0.5, 0.5, 0.1685], ["Sn", "1d", 0.5, 0.5, 0.8227]], "relaxed_in": "r²SCAN", "before_relaxation": {"source": "a calculated one from the Alexandria database", "space_group": "Pmm2", "cell": {"a": 4.771, "b": 5.095, "c": 8.328}, "sites": [["Ba", "1a", 0, 0, 0], ["Ba", "1c", 0.5, 0, 0.4732], ["Pt", "1b", 0, 0.5, 0.3046], ["Sn", "1b", 0, 0.5, 0.6231], ["Sn", "1d", 0.5, 0.5, 0.169], ["Sn", "1d", 0.5, 0.5, 0.8214]]}}, "values": {"formation_energy_eV_per_atom": -0.795, "energy_above_hull_meV_per_atom": 34, "cohesive_energy_eV_per_atom": 4.05, "band_gap_eV": 0.0, "states_at_fermi_level_per_eV_per_atom": 0.45, "unenhanced_sommerfeld_coefficient_mJ_per_K2_per_mol_of_atoms": 1.07, "density_g_per_cm3": 6.89, "volume_Å3_per_atom": 33.17, "magnetic_order": "none", "formation_energy_with_spin_orbit_eV_per_atom": -0.785, "band_gap_with_spin_orbit_eV": 0.0, "states_at_fermi_level_with_spin_orbit_per_eV_per_atom": 0.46, "dimensions_of_bonding": 3, "is_polar": true, "nearest_neighbours_Å": {"Pt–Sn": 2.62, "Sn–Sn": 2.87, "Ba–Sn": 3.59, "Ba–Pt": 3.61}, "neighbours": {"Ba1": "2 Pt at 3.61 Å and 10 Sn (4 at 3.74, 4 at 3.77 and 2 at 4.03 Å)", "Ba2": "8 Sn (2 at 3.59, 4 at 3.69 and 2 at 3.86 Å) and 4 Pt at 3.73 Å", "Pt": "3 Sn (2 at 2.62 and 1 at 2.63 Å) and 6 Ba (2 at 3.61 and 4 at 3.73 Å)", "Sn1": "1 Pt at 2.63 Å, 2 Sn at 2.87 Å and 6 Ba (4 at 3.69 and 2 at 4.03 Å)", "Sn2": "2 Pt at 2.62 Å, 1 Sn at 2.87 Å and 6 Ba (2 at 3.59 and 4 at 3.74 Å)", "Sn3": "3 Sn at 2.87 Å and 6 Ba (4 at 3.77 and 2 at 3.86 Å)"}, "lowest_mixture_of_other_formulas": [{"formula": "BaSn2", "space_group": "P-3m1", "share_of_atoms": 0.5, "formation_energy_eV_per_atom": -0.696, "structure_is_from": "the Materials Project"}, {"formula": "BaPtSn", "space_group": "P2_13", "share_of_atoms": 0.5, "formation_energy_eV_per_atom": -0.963, "structure_is_by_analogy": true}], "energy_above_that_mixture_meV_per_atom": 34}, "notes_on_the_results": {"notes": ["The relaxed crystal is itself among the listed phases, one from Alexandria.", "No moments survive from a start with parallel spins."]}, "run_times": {"relaxation_and_ground_state": ["The learned potential PET-MAD, first guess at the structure, which DFT may not use (6 atoms): 13 s on 4 vCPUs (AMD EPYC).", "Our DFT code, r²SCAN single point, 4 runs (6 atoms): from 10 s (150 k-points, light settings) to 27 s (450 k-points) on 4 vCPUs (AMD EPYC), summing to 72 s.", "Our DFT code, r²SCAN relaxation (6 atoms, 192 k-points, 6 steps): 36 s on 4 vCPUs (AMD EPYC).", "Our DFT code, r²SCAN relaxation (6 atoms, 450 k-points, 5 steps): 21 s on 16 vCPUs (AMD EPYC).", "Our DFT code, r²SCAN single point with band energies (6 atoms, 224 k-points, bands at 212 k-points): 11 s on 16 vCPUs (AMD EPYC).", "Our DFT code, r²SCAN single point with density of states (6 atoms, 108 k-points, 864-point k-mesh for the density of states): 32 s on 4 vCPUs (AMD EPYC).", "Our DFT code, r²SCAN+SOC single point with density of states (6 atoms, 108 k-points, 864-point k-mesh for the density of states): 36 s on 16 vCPUs (AMD EPYC).", "Together these used 28 vCPU-minutes."]}}